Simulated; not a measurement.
{"formula": "BaSrMg2Ge2", "space_group": "P4mm", "property": "electric field gradients and quadrupole couplings", "method": {"name": "r²SCAN", "program": "dft", "known_error": "In our tests on 74 crystals, 83 quadrupole couplings of various elements lay typically 10% from the measured ones, and within 25% four times in five, though small ones can be far off."}, "notes": ["The gradients are for atoms at rest. Vzz is the tensor's principal value of largest size. A coupling is the size of eQVzz/h, for the isotope's tabulated quadrupole moment Q (Stone, IAEA, INDC(NDS)-0833, 2021). A site's number counts its element's sites in the structure's order."], "caution": "Some of these results are doubtful; see the notes after them.", "values": {"sites": {"Ba": {"Vzz_1e21_V_per_m2": 3.34, "asymmetry": 0.0, "isotope": "137Ba", "quadrupole_coupling_size_MHz": 19.1, "highest_NQR_line_MHz": 9.54}, "Sr": {"Vzz_1e21_V_per_m2": 3.8, "asymmetry": 0.0, "isotope": "87Sr", "quadrupole_coupling_size_MHz": 28.0, "highest_NQR_line_MHz": 4.67}, "Mg": {"Vzz_1e21_V_per_m2": -0.16, "asymmetry": 0.89, "Vzz_axis": "at right angles to c", "isotope": "25Mg", "quadrupole_coupling_size_MHz": 0.752, "highest_NQR_line_MHz": 0.203}, "Ge1": {"Vzz_1e21_V_per_m2": 1.71, "asymmetry": 0.0, "isotope": "73Ge", "quadrupole_coupling_size_MHz": 8.1, "highest_NQR_line_MHz": 1.35}, "Ge2": {"Vzz_1e21_V_per_m2": 4.99, "asymmetry": 0.0, "isotope": "73Ge", "quadrupole_coupling_size_MHz": 23.6, "highest_NQR_line_MHz": 3.94}}}, "structure": {"cell": {"a": 4.617, "c": 7.762}, "sites": [["Ba", "1a", 0, 0, 0], ["Sr", "1b", 0.5, 0.5, 0.3253], ["Mg", "2c", 0.5, 0, 0.656], ["Ge", "1a", 0, 0, 0.4428], ["Ge", "1b", 0.5, 0.5, 0.865]], "relaxed_in": "r²SCAN", "starting_structure": "a calculated one from the Open Quantum Materials Database"}, "ground_state": {"method": "r²SCAN", "program": "dft", "energy_above_hull_meV_per_atom": 8, "magnetic_order": "none"}, "notes_on_the_results": {"notes": ["At Ba, Sr, Ge1 and Ge2, a coarser mesh of k-points may change the gradient by up to a quarter, or by 0.04 × 10²¹ V/m² where it is small.", "Where the asymmetry is near 1, Vzz's sign and axis say little."]}, "run_times": {"this_property": ["r²SCAN single point with electric field gradients (6 atoms, 2,268 k-points): 11 s on 16 vCPUs (AMD EPYC).", "r²SCAN single point with electric field gradients (6 atoms, 1,152 k-points): 34 s on 4 vCPUs (AMD EPYC).", "Together these used 5.2 vCPU-minutes."]}}